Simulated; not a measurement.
{"property": "hyperfine couplings of a paramagnetic defect, as ESR and ENDOR would see them", "host": "quartz-type GeO₂", "formula": "GeO2", "defect": "Hf on a site of Ge next to Hf on a site of Ge", "symbol": "Hf_Ge–Hf_Ge", "charge": 1, "spin_S": "1/2", "method": "Every coupling is calculated by DFT, and not measured, in the plane-wave PAW program VASP 6.6.1 (a patched build), with the tensors as in Szász, Hornos, Marsman and Gali (Phys. Rev. B 88, 075202). Each is under its method's name: the screened hybrid HSE06; DD-PBE0, an unscreened hybrid with a share of 1/ε∞ = 0.339 of exact exchange (with ε∞ from r²SCAN in our DFT code); the meta-GGA r²SCAN; or the GGA PBEsol. With less exact exchange a trapped carrier tends to spread further. The cell has 126 sites, on r²SCAN's lattice from our DFT code, with the Γ point alone, a cutoff of 400 eV and the PAW files Ge_d_GW, Hf_sv and O. The starting structure and the spin came from an earlier search over sites, shapes and spins, in r²SCAN and HSE06 in our DFT code. HSE06 relaxed it at that spin, aiming at forces under 0.05 eV/Å. Each method was then made self-consistent at that one structure and spin, from HSE06's orbitals. The contact term includes VASP's perturbative term for the core's polarisation at O, which VASP finds with a GGA's potential in every method. It leaves out the frozen core's polarisation at Ge and Hf. No quadrupole coupling is given for Hf, as the field gradient there depends too much on the PAW file or on spin–orbit coupling. The calculation is scalar-relativistic, with no spin–orbit coupling, and so has no g shift and no orbital term. It has no vibrations either. Nuclear spins, moments and abundances are from EasySpin's table, after Stone (IAEA INDC(NDS)-0658 and 0650).", "lab_check": "For nuclei other than transition-metal guests' own, the method passed its check against 73 measured couplings of 45 centres: HSE06's median error in a coupling's size was 7%, with 65 within 30%. DD-PBE0's was 7%, r²SCAN's 10% and PBEsol's 19%. HSE06's median error in 16 measured quadrupole couplings' sizes was 8%, and 58 of 71 centres had the point group of their source's model. Signs weren't checked, and many of the measured values were read from abstracts or from others' tables. Another 8 measured centres have no finished calculation.", "known_error": "In tests in HSE06 on a few centres, the largest coupling of the atom with the most spin changed by up to 7% in a cell twice as large (5 centres, in SiC, AlN, Si₃N₄ and HfO₂), by up to 3% with a higher cutoff and finer grids (9 centres), and by under 1% when relaxed further (10). In the first two of those tests, weaker couplings changed by up to 11% and 6%. All of those were at the Γ point. For five more centres in smaller cells of InGaZnO₄, In₂O₃ and ZnO, three of them at a mean-value point, the higher cutoff and finer grids changed none by over 4%. In narrower gaps the spin reaches further, and the errors are larger: for Se⁺ in Si, in PBEsol, 512 sites on a mesh changed the nearest Si's coupling by about 20%, and a weaker one by over a factor of two. Each PAW file was tested on a few small radicals or free ions, against all-electron X2C in PySCF in the same functional, with the coupling's operator by our own code. Each isotope below has VASP's error in a for the worst test with s-like spin, and for the worst with pure p or d spin, whose a comes from polarisation alone, where there was such a test. Those errors are percentages of the all-electron HSE06 value, and a positive one lies on the side away from zero. With p or d spin, much of r²SCAN's and PBEsol's difference from HSE06 in a is this error in the core's treatment, so b and the atoms' spins compare the functionals more fairly. The field gradients weren't tested in that way. Quadrupole couplings of B, Zn, Ga, Ge and In may be somewhat off. Searching 61 defects again, with three times the random moves, found a lower state at 7 of their 183 stable charges (4%).", "definitions": "Couplings are for H = S·A·I, with the state's whole spin S, and include the sign of the isotope's magnetic moment. The isotropic part a is the contact term. The axial part b is half of the dipolar principal value of largest size, so an axial tensor has a + 2b along its axis and a − b across it. At g = 2, 28.0 MHz splits a line by 1 mT. Vzz is the electric field gradient's principal value of largest size, and η is |Vxx − Vyy|/|Vzz|. In the methods other than HSE06, b and Vzz are from the principal values whose axes lie nearest to HSE06's. An atom's spin is the net spin, in electrons, of all the space that is nearer to it than to any other atom, so a vacancy's is shared among its neighbours. The parts by angular momentum are those within its PAW sphere, which misses much of a diffuse orbital and can take in some of a neighbour's. Places are in Å from the defect's middle. They and the axes are in the Cartesian frame of the primitive cell below. A small v is a vacancy.", "notes": ["The search met a lower state, at this charge or another, in which the host had rearranged further or another defect had formed. That state wasn't taken as a start."], "structure_in_HSE06": {"in_words": "One Hf lies between the sites, with 5 O at 1.92 to 2.28 Å. One Hf lies 0.30 Å from a 4-fold site of Ge, with 4 O at 1.91 to 2.09 Å. A 4-fold site of Ge is empty, 1.02 Å from the Hf and 2.92 Å from the Hf. Those two atoms are 3.92 Å apart.", "atoms_as_element_x_y_z_spin": ["Hf 1.22 0.43 1.02 -0.02", "Hf -1.72 -0.47 -1.42 -0.01", "O 0.15 -0.63 -0.49 0.86", "O -2.85 0.19 -0.04 0.01", "O -2.55 -2.05 -2.10 0.00", "O -1.99 0.74 -2.88 0.00", "O -0.12 1.80 1.10 0.00", "O 2.57 0.52 -0.34 0.03", "O 0.50 -1.10 1.98 0.10", "O 2.82 0.59 2.62 0.00"]}, "spin_on_all_atoms_by_element": {"HSE06": {"Ge": 0.0, "Hf": -0.03, "O": 1.03}, "DD-PBE0": {"Ge": 0.0, "Hf": -0.03, "O": 1.03}, "r²SCAN": {"Ge": 0.0, "Hf": -0.03, "O": 1.03}, "PBEsol": {"Ge": 0.0, "Hf": -0.02, "O": 1.03}}, "isotopes": {"¹⁷⁷Hf": {"I": "7/2", "γ/2π_MHz/T": 1.728, "Q_barn": 3.37, "natural_abundance_percent": 18.6, "tests_on_radicals": {"with pure d spin": "none", "with s-like spin": {"all_electron_a_in_HSE06_MHz": 511, "VASP's_error_percent": {"HSE06": 10, "r²SCAN": 10, "PBEsol": 12}}, "VASP's_error_in_b_in_HSE06_percent": -7}}, "¹⁷O": {"I": "5/2", "γ/2π_MHz/T": -5.774, "Q_barn": -0.0256, "natural_abundance_percent": 0.038, "tests_on_radicals": {"with s-like spin": {"all_electron_a_in_HSE06_MHz": -275, "VASP's_error_percent": {"HSE06": 3, "r²SCAN": 15, "PBEsol": 6}}, "with pure p spin": {"all_electron_a_in_HSE06_MHz": -58.8, "VASP's_error_percent": {"HSE06": 5, "r²SCAN": 69, "PBEsol": 19}}, "VASP's_error_in_b_in_HSE06_percent": 2}}, "⁷³Ge": {"I": "9/2", "γ/2π_MHz/T": -1.49, "Q_barn": -0.19, "natural_abundance_percent": 7.73, "tests_on_radicals": {"with s-like spin": {"all_electron_a_in_HSE06_MHz": -209, "VASP's_error_percent": {"HSE06": -3, "r²SCAN": -4, "PBEsol": 0}}, "with pure p spin": {"all_electron_a_in_HSE06_MHz": -60.2, "VASP's_error_percent": {"HSE06": -12, "r²SCAN": -18, "PBEsol": 1}}, "VASP's_error_in_b_in_HSE06_percent": -1}}}, "about_the_shells": "No symmetry was imposed on the runs. The approximate point group has those of the crystal's operations that keep the nearby atoms within 0.07 Å (0.2 Å in a flexible network, if its bonds match), and the main spins and their couplings within 15%, in HSE06 or on a mesh if one was run. Spins and tensors are averaged over it, since the supercell and its k-point often have less symmetry than the defect. Where they split like nuclei by more than that, the group found is too low. A shell is the nuclei of one element that lie about as far from the defect's middle and whose principal values match within about 5% of the largest, by symmetry or by chance. Its values are their mean, and its place, neighbours and axis are those of one of them. Only the defect's own atoms, those with the most spin and the most strongly coupled are given, and none that lies nearly as close to the defect's image in the next cell. The values are for one frozen structure, whose spin can be gathered on fewer atoms than ESR finds. A real centre that hops or tunnels between like distortions shows their average, and one on another of the host's sites may differ.", "approximate_point_group": "C1", "shells": [{"nucleus": "¹⁷⁷Hf", "count": 1, "role": "the defect's own", "place_Å": "1.22 0.43 1.02", "from_the_nearest_atom_with_the_most_spin_Å": 2.13, "neighbours": "5 O at 1.92 to 2.28 Å", "spin_on_each_atom": {"HSE06": -0.022, "DD-PBE0": -0.021, "r²SCAN": -0.023, "PBEsol": -0.018}, "spin_in_its_sphere_in_HSE06": {"s": -0.001, "p": -0.001, "d": -0.023}, "isotropic_a_MHz": {"HSE06": -30.1, "DD-PBE0": -30.9, "r²SCAN": -31.8, "PBEsol": -28.8}, "axial_b_MHz": {"HSE06": -0.54, "DD-PBE0": -0.61, "r²SCAN": -0.46, "PBEsol": -0.26}, "principal_values_in_HSE06_MHz": [-31.2, -29.9, -29.2], "axis_of_b_in_HSE06": "0.48 0.25 0.84"}, {"nucleus": "¹⁷⁷Hf", "count": 1, "role": "the defect's own", "place_Å": "-1.72 -0.47 -1.42", "from_the_nearest_atom_with_the_most_spin_Å": 2.09, "neighbours": "4 O at 1.91 to 2.09 Å", "spin_on_each_atom": {"HSE06": -0.005, "DD-PBE0": -0.005, "r²SCAN": -0.008, "PBEsol": -0.006}, "spin_in_its_sphere_in_HSE06": {"s": -0.001, "p": 0.001, "d": -0.01}, "isotropic_a_MHz": {"HSE06": -24.8, "DD-PBE0": -26.4, "r²SCAN": -24.6, "PBEsol": -20.1}, "axial_b_MHz": {"HSE06": 3.96, "DD-PBE0": 3.88, "r²SCAN": 4.05, "PBEsol": 4.36}, "principal_values_in_HSE06_MHz": [-29.6, -27.9, -16.9], "axis_of_b_in_HSE06": "-0.52 -0.54 0.66"}, {"nucleus": "¹⁷O", "count": 1, "role": "the one with the most spin in HSE06", "place_Å": "0.15 -0.63 -0.49", "neighbours": "2 Hf at 2.09 to 2.13 Å", "spin_on_each_atom": {"HSE06": 0.865, "DD-PBE0": 0.901, "r²SCAN": 0.794, "PBEsol": 0.667}, "spin_in_its_sphere_in_HSE06": {"s": 0.012, "p": 0.681}, "isotropic_a_MHz": {"HSE06": -44.1, "DD-PBE0": -50.3, "r²SCAN": -90.5, "PBEsol": -23.1}, "core's_part_of_a_in_HSE06_MHz": 107, "axial_b_MHz": {"HSE06": -126, "DD-PBE0": -130, "r²SCAN": -117, "PBEsol": -96.2}, "principal_values_in_HSE06_MHz": [-296, 82.3, 81.3], "axis_of_b_in_HSE06": "-0.40 -0.52 0.76", "quadrupole_coupling_eQVzz/h_MHz": {"HSE06": -14.7, "DD-PBE0": -15.3, "r²SCAN": -13.4, "PBEsol": -10.6}, "η_in_HSE06": 0.29}, {"nucleus": "¹⁷O", "count": 1, "place_Å": "0.50 -1.10 1.98", "from_the_nearest_atom_with_the_most_spin_Å": 2.54, "neighbours": "1 Ge at 1.74 Å and 1 Hf at 1.94 Å", "spin_on_each_atom": {"HSE06": 0.096, "DD-PBE0": 0.074, "r²SCAN": 0.126, "PBEsol": 0.162}, "spin_in_its_sphere_in_HSE06": {"s": 0.003, "p": 0.087}, "isotropic_a_MHz": {"HSE06": -21.5, "DD-PBE0": -22.0, "r²SCAN": -26.9, "PBEsol": -15.1}, "core's_part_of_a_in_HSE06_MHz": 14.2, "axial_b_MHz": {"HSE06": -16.9, "DD-PBE0": -13.6, "r²SCAN": -21.4, "PBEsol": -25.6}, "principal_values_in_HSE06_MHz": [-55.3, -4.73, -4.46], "axis_of_b_in_HSE06": "0.34 0.15 0.93", "quadrupole_coupling_eQVzz/h_MHz": {"HSE06": -4.61, "DD-PBE0": -4.77, "r²SCAN": -4.3, "PBEsol": -4.14}, "η_in_HSE06": 0.23}, {"nucleus": "¹⁷O", "count": 1, "place_Å": "2.57 0.52 -0.34", "from_the_nearest_atom_with_the_most_spin_Å": 2.68, "neighbours": "1 Ge at 1.73 Å and 1 Hf at 1.92 Å", "spin_on_each_atom": {"HSE06": 0.035, "DD-PBE0": 0.028, "r²SCAN": 0.048, "PBEsol": 0.065}, "spin_in_its_sphere_in_HSE06": {"s": 0.001, "p": 0.033}, "isotropic_a_MHz": {"HSE06": -3.51, "DD-PBE0": -3.98, "r²SCAN": -5.45, "PBEsol": -1.91}, "core's_part_of_a_in_HSE06_MHz": 5.41, "axial_b_MHz": {"HSE06": -6.59, "DD-PBE0": -5.65, "r²SCAN": -8.51, "PBEsol": -10.4}, "principal_values_in_HSE06_MHz": [-16.7, 3.24, 2.92], "axis_of_b_in_HSE06": "0.90 0.21 0.39", "quadrupole_coupling_eQVzz/h_MHz": {"HSE06": -4.79, "DD-PBE0": -4.86, "r²SCAN": -4.51, "PBEsol": -4.43}, "η_in_HSE06": 0.29}, {"nucleus": "⁷³Ge", "count": 1, "place_Å": "1.42 -2.51 2.41", "from_the_nearest_atom_with_the_most_spin_Å": 3.68, "neighbours": "4 O at 1.72 to 1.75 Å", "spin_on_each_atom": {"HSE06": 0.0, "DD-PBE0": 0.0, "r²SCAN": -0.001, "PBEsol": -0.001}, "spin_in_its_sphere_in_HSE06": {"s": -0.001, "p": -0.001, "d": 0.001}, "isotropic_a_MHz": {"HSE06": 2.28, "DD-PBE0": 1.81, "r²SCAN": 3.48, "PBEsol": 3.75}, "axial_b_MHz": {"HSE06": -0.1, "DD-PBE0": -0.08, "r²SCAN": -0.09, "PBEsol": -0.1}, "principal_values_in_HSE06_MHz": [2.42, 2.33, 2.08], "axis_of_b_in_HSE06": "-0.49 0.87 0.01", "quadrupole_coupling_eQVzz/h_MHz": {"HSE06": 17.9, "DD-PBE0": 18.4, "r²SCAN": 17.0, "PBEsol": 16.4}, "η_in_HSE06": 0.93}, {"nucleus": "⁷³Ge", "count": 1, "place_Å": "3.30 -0.35 -1.65", "from_the_nearest_atom_with_the_most_spin_Å": 3.36, "neighbours": "4 O at 1.73 to 1.74 Å", "spin_on_each_atom": {"HSE06": -0.001, "DD-PBE0": -0.001, "r²SCAN": -0.001, "PBEsol": -0.001}, "spin_in_its_sphere_in_HSE06": {"p": -0.001}, "isotropic_a_MHz": {"HSE06": 0.65, "DD-PBE0": 0.58, "r²SCAN": 0.93, "PBEsol": 1.08}, "axial_b_MHz": {"HSE06": -0.07, "DD-PBE0": -0.07, "r²SCAN": -0.07, "PBEsol": -0.06}, "principal_values_in_HSE06_MHz": [0.73, 0.7, 0.51], "axis_of_b_in_HSE06": "0.95 0.19 -0.25", "quadrupole_coupling_eQVzz/h_MHz": {"HSE06": -16.5, "DD-PBE0": -17.0, "r²SCAN": -15.3, "PBEsol": -14.9}, "η_in_HSE06": 0.99}], "agreement_between_methods": {"about": "Each is against HSE06. The overlap is 1 − Σ|s − s′|/Σ(|s| + |s′|) over all atoms, and is 1 where their spins are the same. The counts and the mean are over the shells above that have a principal value of 5 MHz or more in HSE06, and the mean is of the changes' sizes, in the principal value whose axis lies nearest to that of HSE06's largest.", "DD-PBE0": {"overlap_of_the_atoms'_spins": 0.96, "shells_with_the_same_sign_of_a": "5 of 5", "same_strongest_shell": true, "mean_change_in_the_largest_principal_value_percent": 7}, "r²SCAN": {"overlap_of_the_atoms'_spins": 0.93, "shells_with_the_same_sign_of_a": "5 of 5", "same_strongest_shell": true, "mean_change_in_the_largest_principal_value_percent": 15}, "PBEsol": {"overlap_of_the_atoms'_spins": 0.81, "shells_with_the_same_sign_of_a": "5 of 5", "same_strongest_shell": true, "mean_change_in_the_largest_principal_value_percent": 21}}, "host_crystal": {"space_group": "P3_121", "primitive_cell_Å": ["4.9873 0.0000 0.0000", "-2.4936 4.3191 0.0000", "0.0000 0.0000 5.6746"], "supercell_matrix": [[0, 1, -2], [2, -1, 0], [-3, -2, 0]], "nearest_image_Å": 12.4}, "run_times": ["a rough start in PBEsol or PBEsol+U, an HSE06 relaxation, and the couplings in HSE06 and then in the three other methods, in VASP (126 atoms): 5,777 s on 16 vCPUs (Intel Xeon)."]}